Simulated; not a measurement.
{"formula": "Ba2OF2", "space_group": "Ibam", "property": "refractive index and optical absorption", "method": {"name": "r²SCAN by independent particles, moved to HSE06's gap, without excitons, local fields, phonons or spin–orbit coupling", "program": "dft", "known_error": "In our tests on 54 crystals with direct gaps over 1.2 eV, it missed the refractive index measured below the gap by 3% on average, while Abbe numbers were about a quarter too high, and absorption near the edge was often only half the measured."}, "notes": ["The remaining notes are on the crystal's structure and ground state.", "The gap in r²SCAN is typically 20 to 30% too narrow, by our tests."], "structure": {"cell": {"a": 6.953, "b": 9.904, "c": 6.427}, "sites": [["Ba", "8j", 0.2278, 0.1088, 0], ["O", "4a", 0, 0, 0.25], ["F", "8j", 0.1135, 0.362, 0]], "relaxed_in": "r²SCAN", "starting_structure": "a calculated one from the Open Quantum Materials Database"}, "values": {"refractive_index_at_long_wavelengths": 1.66, "electronic_permittivity": 2.77, "refractive_index_at_589_nm": 1.69, "refractive_index_at_589_nm_by_polarisation": {"along a": 1.69, "along b": 1.67, "along c": 1.7}, "birefringence_at_long_wavelengths": 0.027, "birefringence_at_589_nm": 0.03, "abbe_number": 41, "onset_of_direct_absorption_at_1_per_μm_eV": 5.04, "onset_above_band_gap_eV": 0.22, "onset_of_direct_absorption_at_10_per_μm_eV": 6.07, "direct_absorption_at_589_nm_per_μm": 0, "efficiency_of_an_ideal_solar_cell_0.5_μm_thick_by_direct_absorption_percent": 0.0}, "ground_state": {"method": "r²SCAN", "program": "dft", "energy_above_hull_meV_per_atom": 96, "magnetic_order": "none"}, "notes_on_the_results": {"notes": ["Every transition is moved up by 0.94 eV, which makes the least direct gap 4.83 eV, as in HSE06. That is also its band gap.", "The transition across r²SCAN's least direct gap, at Γ, is weak: its Kane energy 2|p|²/m is 0.41 eV, as a mean over polarisations (0.00 along a, 0.00 along b and 1.2 along c). The first transition at that point whose mean Kane energy is 1 eV or more lies 2.11 eV higher.", "Some polarisation reaches 1 per μm at 4.88 eV, and at 5.21 eV all of them do, a spread of 0.33 eV. By axis, it is first reached at 5.04 eV along a, 5.21 eV along b and 4.88 eV along c.", "Up to 12 eV, the mean ε₂, smoothed by 0.1 eV, has peaks of 2.3 at 6.7 eV, 2.7 at 7.4 eV and 3.2 at 10.5 eV.", "The onsets share the error of HSE06's gap. In our tests on crystals other than halides to which it gave 4 to 6 eV, HSE06 missed 14 measured band gaps by 0.4 eV on average, nearly always too narrow, and 28 edges of absorption by as much, either way.", "The remaining notes are on the crystal's structure and ground state.", "Another structure of this formula, one from Alexandria in space group Ibam too but with its atoms arranged differently, lies 21 meV per atom below the crystal."]}, "run_times": {"this_property": ["HSE06 single point with band energies (10 atoms, 3×3×3 k-mesh, bands at 6 k-points): 16 s on 16 vCPUs (Intel Xeon).", "r²SCAN single point with independent-particle optics (10 atoms, 72 k-points, 36-point k-mesh for the optics, 102 bands, k·p interpolation between the k-points): 66 s on 4 vCPUs (Intel Xeon).", "r²SCAN single point with independent-particle optics (10 atoms, 72 k-points, 1 k-point for the optics, 42 empty bands): 21 s on 4 vCPUs (Intel Xeon).", "Together these used 10 vCPU-minutes."]}}